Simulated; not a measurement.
{"formula": "Ce3PtIn11", "space_group": "P4/mmm", "property": "orbital make-up of the electronic states", "method": {"name": "r²SCAN, with Löwdin's projections of the states", "program": "our DFT code", "known_error": "In our tests on 61 crystals, our DFT code and VASP agreed within 0.05 eV on a centre and 1 point on a share nine times in ten, but another choice of orbitals often changes a share by 10 to 60% of itself, and typically moves a centre by 0.1 eV, or by 0.3 for an early metal's d and 0.7 for a metal's p."}, "notes": ["Our DFT code projects the states on free atoms' orbitals, made orthogonal by Löwdin's method, and our own script averages over energy, so counts and shares are approximate.", "The values leave out spin–orbit coupling.", "The remaining notes are on the crystal's structure and ground state.", "r²SCAN leaves the 4f electron of trivalent Ce at the Fermi level, which can make an insulator a metal. A partly filled 4f shell has several states in r²SCAN, and a calculation can end in one that is up to 0.1 eV per atom above the lowest.", "r²SCAN can give a metal moments that are too large, or that the real one lacks, and can choose the wrong order."], "caution": "The crystal's structure or ground state is in some doubt; see the notes after the results.", "values": {"filled_shells": null, "shares_at_the_fermi_level_percent": null}, "structure": {"cell": {"a": 4.719, "c": 16.9}, "sites": [["Ce", "1a", 0, 0, 0], ["Ce", "2g", 0, 0, 0.2776], ["Pt", "1b", 0, 0, 0.5], ["In", "1c", 0.5, 0.5, 0], ["In", "2h", 0.5, 0.5, 0.2784], ["In", "4i", 0, 0.5, 0.1381], ["In", "4i", 0, 0.5, 0.411]], "relaxed_in": "r²SCAN", "starting_structure": "a calculated one from the Open Quantum Materials Database"}, "ground_state": {"method": "r²SCAN", "program": "our DFT code", "energy_above_hull_meV_per_atom": 0, "magnetic_order": "antiferromagnetic"}, "notes_on_the_results": {"notes": ["A run for this analysis departs from the ground state's: a moment differs by 1.95 μB. So one of the two isn't converged, or they are in different states. For that reason its figures, which follow, don't count as the crystal's values. Filled states per atom, of the shells that this analysis covers, with their centre, and in brackets their mean energies around the 10% and the 90% mark: Ce 5d, 2.5 electrons at −2.28 eV (−5.89 to −0.48); Ce 4f, 1.1 electrons at −0.44 eV (−1.17 to −0.13); Pt 5d, 9.0 electrons at −3.81 eV (−5.27 to −2.32); In 5s, 1.1 electrons at −5.45 eV (−8.09 to −2.19); In 5p, 1.8 electrons at −2.93 eV (−7.00 to −0.69). Energies are from the Fermi level, and states are counted down to −12 eV, or −17 for Ce 5d, In 5s and In 5p. A shell may have gaps between its marks, and a little weight in a distant band can pull either one far out. The d shell of Ce is wide enough to take in part of its neighbours' states, so its count can be too high.", "A run for this analysis departs from the ground state's: a moment differs by 1.95 μB. So one of the two isn't converged, or they are in different states. For that reason its figures, which follow, don't count as the crystal's values. States at the Fermi level, per eV and per atom of each element: Ce 5d 0.486, Ce 4f 0.943, Pt 5d 0.211, In 5s 0.075 and In 5p 0.257. So the states there are 17% Ce 5d, 34% Ce 4f, 3% Pt 5d, 10% In 5s, 34% In 5p and 2% in other orbitals. The d shell of Ce is wide enough to take in part of its neighbours' states, so its share can be too high. All the states, of both spins, per eV and atom: 0.557 at the Fermi level. Below it they average 0.501 over 0.3 eV and 0.621 over 1.5 eV, and above it 0.686 and 1.522. Within 1.5 eV of the Fermi level, and averaged over about 0.1 eV, that density is highest (3.47) at +1.35 eV. It is lowest (0.45) at −0.85 eV.", "The remaining notes are on the crystal's structure and ground state.", "A further run with spin–orbit coupling ended with markedly other moments than the ground state's, which may or may not be the coupling's doing."]}, "run_times": {"this_property": ["Our DFT code, r²SCAN single point with density of states (30 atoms, 6×6×6 k-mesh, 10×10×10 k-mesh for the density of states, spin-polarised): 4.2 min on 32 vCPUs (AMD EPYC).", "Our DFT code, r²SCAN single point with density of states (30 atoms, 8×8×8 k-mesh, 10×10×10 k-mesh for the density of states, spin-polarised): 30 min on 16 vCPUs (AMD EPYC).", "Together these used 10 vCPU-hours."]}}